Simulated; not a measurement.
{"formula": "Rb3Eu(PO4)2", "space_group": "P-3m1", "property": "effective masses", "method": {"name": "r²SCAN without spin–orbit coupling or phonons, as the bare bands' conductivity masses, averaged over each edge's carriers at 300 K", "program": "The DFT code and BoltzTraP2 26.3.1"}, "notes": ["A carrier's mass is the harmonic mean over directions.", "The distance to the next band is the least at one k-point, among the states within 0.1 eV of the edge.", "A density-of-states mass is that of one band with both spins which would hold as many carriers.", "Spin–orbit coupling on its heavy atoms can change the masses markedly.", "The moments are held in their order, which a real crystal may have lost at 300 K. Another order, even of nearly the same energy, can halve or double a heavy mass.", "Values are capped at 50 mₑ. A heavier mass is only rough, and the interpolation's noise can make it far too light.", "The remaining notes are on the crystal's structure and ground state.", "r²SCAN puts Eu's filled 4f levels too high, which narrows the gap of a compound of divalent Eu or closes it, and its volume can be 5% too small. It also binds trivalent Eu too weakly, by about 0.6 eV for each Eu atom beyond its usual error, in our test against measurement.", "Beside the open 4f shell of trivalent Ce, Eu or Yb, the gap in r²SCAN usually opens at the 4f levels, and was 4 to 8 times too narrow in our tests on five oxides.", "r²SCAN can choose the wrong magnetic order, or give one to a crystal that really has none."], "caution": "Some of these results are doubtful; see the notes after them.", "structure": {"cell": {"a": 5.796, "c": 8.001}, "sites": [["Rb", "1a", 0, 0, 0], ["Rb", "2d", "1/3", "2/3", 0.2614], ["Eu", "1b", 0, 0, 0.5], ["P", "2d", "1/3", "2/3", 0.7333], ["O", "2d", "1/3", "2/3", 0.9222], ["O", "6i", 0.188, 0.812, 0.6656]], "relaxed_in": "r²SCAN", "starting_structure": "a guess, made by putting other elements into another crystal's structure, and relaxing or resizing it with learned potentials"}, "values": {"electron_mass_mₑ": 10, "electron_masses_by_direction_mₑ": {"in the ab plane": 7.0, "along c": "over 50"}, "electron_density_of_states_mass_mₑ": 5.2, "effective_density_of_conduction_states_at_300_K_per_cm3": 3e+20, "conduction_bottom_at": "A", "distance_to_the_next_conduction_band_of_its_spin_eV": 4.76, "distance_to_the_conduction_bottom_of_the_other_spin_eV": 3.96, "hole_mass_mₑ": 5.5, "hole_masses_by_direction_mₑ": {"in the ab plane": 5.0, "along c": 6.8}, "hole_density_of_states_mass_mₑ": 6.6, "effective_density_of_valence_states_at_300_K_per_cm3": 4.2e+20, "valence_top_at": "L", "distance_to_the_next_valence_band_of_its_spin_eV": 0.0, "distance_to_the_valence_top_of_the_other_spin_eV": 0.2}, "ground_state": {"method": "r²SCAN", "program": "dft", "energy_above_hull_meV_per_atom": 0, "magnetic_order": "ferromagnetic", "kind_of_order_is_decided_in_this_method": false}, "notes_on_the_results": {"notes": ["Electrons, whose edge lies at A: 7.05 mₑ in the ab plane and 230 along c, with a harmonic mean of 10.4. Their density-of-states mass, that of one band with both spins which would hold as many carriers as all their valleys do, is 5.22 mₑ. At the edge's own wavevector, the next band of its spin lies 5.35 eV higher. Among the states within 0.1 eV of the edge, that vertical distance falls to about 4.76 eV. The other spin's edge lies about 3.96 eV higher.", "HSE06 puts the valence top at A, so the holes' masses may differ from these.", "The gap of these bands, 0.53 eV, is well under HSE06's, 2.89, so their edges may be other states than the real ones, or have other shapes.", "The remaining notes are on the crystal's structure and ground state.", "Its Eu has a moment of about 6 μB, which marks it as trivalent, or nearly so. The real trivalent ion has no moment in its ground state, since its orbital moment, which is left out here, cancels its spin. r²SCAN also puts its one empty majority-spin 4f level at or just above the Fermi level, which closes any real gap or makes it far too narrow.", "The magnetic order is undecided, since the lowest states are too close to rank with confidence."], "on_the_method": {"known_error": "We have no test on magnets or on bands as narrow as its electrons' and holes', whose masses depend strongly on the functional, and whose real carriers often hop as small polarons."}}, "run_times": {"this_property": ["r²SCAN single point with band energies, 6 runs (14 atoms, 288 k-points, spin-polarised): from 18 s (bands at 1 k-point) to 46 s (bands at 320 k-points) on 16 vCPUs, summing to 2.8 min.", "BoltzTraP2, band interpolation and Boltzmann transport (14 atoms, 11 bands, 283 irreducible k-points): 7 s on 4 vCPUs (AMD EPYC).", "Together these used 46 vCPU-minutes."]}}